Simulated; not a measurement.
{"series": "F beside W on the Ga site of amorphous InGaZnO₄ in a stack of amorphous SiO₂ on amorphous InGaZnO₄ (model 2), by its depth at interface 1, amorphous InGaZnO₄ under amorphous SiO₂", "what_changes": "its depth, and with it the local bonds and strain, which differ from site to site", "about": "These values are gathered from the members' own records, and the series may have further members that aren't given here. A pair of members is compared in the methods that have both. The methods disagree on it if two put it in opposite orders, each by more than any stated margin, and it's otherwise too close to tell if one is within that margin. Signs are counted likewise. A percentage is null where the mean size is within the margin. Agreement between methods doesn't show that they're right.", "quantities": [{"quantity": "the binding energy against the free atoms or radicals, in eV, with the Fermi level at mid-gap in amorphous InGaZnO₄", "methods_and_checks": ["Plane-wave PAW DFT, with waves that fade out about a cutoff of 510 eV and end at 561, the one k-point (¼, ¼, ¼) and 0.01 eV of Gaussian smearing. The meta-GGA r²SCAN and the screened hybrid HSE06 each relaxed all the atoms, at a fixed lattice. The learned potential PET-MAD proposed the forms. Each defect is in its lowest held charge, and a group such as OH is whole unless a note says otherwise. A layer's band edges are calculated apart, in the same functional on a k-mesh, and lined up by the potential at its inner atoms. They are the bulk material's, and lack a thin layer's confinement, though a monolayer's are those of the lone sheet. A crystal's have r²SCAN's shift from spin–orbit coupling, which nothing else has, and a glass's lie in the tails of its bands. Against 10 measured activation energies of H₂'s reaction with dangling bonds and of the H's loss, with zero-point terms, HSE06 was 0.35 eV off on average (16% of their size). That missed our marks, but beat predicting no change between like cases. The others' mean misses were: HISS 0.36 eV (17%), r²SCAN 0.39 eV (18%). At the Si and Ge of a channel, its barriers counted from H₂ in the gas were on average 0.33 eV too low (21%), and its energies to free an H atom 0.48 eV too high (18%). Some of the measured barriers count from H₂ dissolved in the oxide, which could move that first error by 0.1 eV (6%) either way. Those are all in Si, SiGe, SiC or SiO₂, and no other material's, passivant's or step's energy was checked. r²SCAN's anharmonic X–H stretches were on average 2.6% from 12 measured ones, some of them on free surfaces. That failed our check, as it did no better between like cases than predicting no change. Against 10 measured levels of dangling bonds at Si and SiC under SiO₂, HSE06 was 0.58 eV off on average (28% of the gap). That failed our check, as it did no better between like cases than predicting no change. On Si its +1/0 levels were on average 0.31 eV too low (28%), and its 0/−1 levels 0.13 eV too high (12%). On SiC those of a C adatom over a second-layer C, which may not be the measured centre, were 2.01 eV too high (62%). Against 46 measured levels of main-group defects in bulk crystals, placed in the middle of such stacks' channels, HSE06 gave a value for 43, and was 0.13 eV off on average (7% of the gap). That missed our marks, but beat predicting no change between like cases. Against 24 measured levels of transition metals placed likewise, HSE06 was 0.18 eV off on average (13% of the gap). That passed our check. Against 9 measured levels in insulators, which are less surely assigned, HSE06 gave a value for 7, and was 0.54 eV off on average (8% of the insulator's calculated gap), mostly too low. That missed our marks, but beat predicting no change between like cases. Against 36 measured valence offsets at insulators, HSE06 was 0.73 eV off on average (36% of their size), mostly too low. That missed our marks, but beat predicting no change between like cases. HSE06's isotropic hyperfine couplings were a median of 22% from 9 measured ones. That missed our marks, but beat predicting no change between like cases. For amorphous SiO₂ on amorphous InGaZnO₄ (model 2), the HSE06 barrier for holes from amorphous InGaZnO₄ into amorphous SiO₂, as a mean over its interfaces, is 0.48 eV (30%) under one laboratory's measurement."], "members": [{"member": "at a depth of 2.5 Å (Ga6, which was bonded to four O)", "note": "At mid-gap HSE06 has the charge +3 when bare, and +2 with the passivant. Bare: In HSE06 these atoms have left their sites in the clean stack, by up to 1.6 Å: in charge +3 and +2, O120. The energies and levels of such a charge include that rearrangement. Bare: In HSE06's charge +3 the stack has rebonded well beyond the defect, and an atom over 5 Å away has moved by over 1 Å. Its energy and levels include that rearrangement. With the passivant: In HSE06 these atoms have left their sites in the clean stack, by up to 2.2 Å: in charge +2 and +1, O120. The energies and levels of such a charge include that rearrangement."}, {"member": "at a depth of 4.0 Å (Ga19, which was bonded to four O)", "note": "At mid-gap HSE06 has the charge +3 when bare, and +2 with the passivant. Bare: In HSE06's charge +3 the stack has rebonded well beyond the defect, and an atom over 5 Å away has moved by over 1 Å. Its energy and levels include that rearrangement. Bare: In HSE06 the far atoms' potential fits the model of charge +3 poorly, so its correction is less sure. With the passivant: In HSE06 these atoms have left their sites in the clean stack, by up to 1.9 Å: in charge +2, O78 and O224. The energies and levels of such a charge include that rearrangement. With the passivant: In HSE06 the far atoms' potential fits the model of charge +2 poorly, so its correction is less sure.", "r²SCAN": 4.06}, {"member": "at a depth of 6.8 Å (Ga1, which was bonded to four O)", "note": "At mid-gap HSE06 has the charge +3 when bare, and +2 with the passivant. Bare: In HSE06 these atoms have left their sites in the clean stack, by up to 1.9 Å: in charge +3, O73 and O84. The energies and levels of such a charge include that rearrangement. With the passivant: In HSE06 these atoms have left their sites in the clean stack, by up to 2.4 Å: in charge +2 and +1, O88. The energies and levels of such a charge include that rearrangement."}]}, {"quantity": "the energy that passivation takes up, in eV, with atoms exchanged with their elements and the Fermi level at mid-gap in amorphous InGaZnO₄", "methods_and_checks": ["Plane-wave PAW DFT, with waves that fade out about a cutoff of 510 eV and end at 561, the one k-point (¼, ¼, ¼) and 0.01 eV of Gaussian smearing. The meta-GGA r²SCAN and the screened hybrid HSE06 each relaxed all the atoms, at a fixed lattice. The learned potential PET-MAD proposed the forms. Each defect is in its lowest held charge, and a group such as OH is whole unless a note says otherwise. A layer's band edges are calculated apart, in the same functional on a k-mesh, and lined up by the potential at its inner atoms. They are the bulk material's, and lack a thin layer's confinement, though a monolayer's are those of the lone sheet. A crystal's have r²SCAN's shift from spin–orbit coupling, which nothing else has, and a glass's lie in the tails of its bands. Against 10 measured activation energies of H₂'s reaction with dangling bonds and of the H's loss, with zero-point terms, HSE06 was 0.35 eV off on average (16% of their size). That missed our marks, but beat predicting no change between like cases. The others' mean misses were: HISS 0.36 eV (17%), r²SCAN 0.39 eV (18%). At the Si and Ge of a channel, its barriers counted from H₂ in the gas were on average 0.33 eV too low (21%), and its energies to free an H atom 0.48 eV too high (18%). Some of the measured barriers count from H₂ dissolved in the oxide, which could move that first error by 0.1 eV (6%) either way. Those are all in Si, SiGe, SiC or SiO₂, and no other material's, passivant's or step's energy was checked. r²SCAN's anharmonic X–H stretches were on average 2.6% from 12 measured ones, some of them on free surfaces. That failed our check, as it did no better between like cases than predicting no change. Against 10 measured levels of dangling bonds at Si and SiC under SiO₂, HSE06 was 0.58 eV off on average (28% of the gap). That failed our check, as it did no better between like cases than predicting no change. On Si its +1/0 levels were on average 0.31 eV too low (28%), and its 0/−1 levels 0.13 eV too high (12%). On SiC those of a C adatom over a second-layer C, which may not be the measured centre, were 2.01 eV too high (62%). Against 46 measured levels of main-group defects in bulk crystals, placed in the middle of such stacks' channels, HSE06 gave a value for 43, and was 0.13 eV off on average (7% of the gap). That missed our marks, but beat predicting no change between like cases. Against 24 measured levels of transition metals placed likewise, HSE06 was 0.18 eV off on average (13% of the gap). That passed our check. Against 9 measured levels in insulators, which are less surely assigned, HSE06 gave a value for 7, and was 0.54 eV off on average (8% of the insulator's calculated gap), mostly too low. That missed our marks, but beat predicting no change between like cases. Against 36 measured valence offsets at insulators, HSE06 was 0.73 eV off on average (36% of their size), mostly too low. That missed our marks, but beat predicting no change between like cases. HSE06's isotropic hyperfine couplings were a median of 22% from 9 measured ones. That missed our marks, but beat predicting no change between like cases. For amorphous SiO₂ on amorphous InGaZnO₄ (model 2), the HSE06 barrier for holes from amorphous InGaZnO₄ into amorphous SiO₂, as a mean over its interfaces, is 0.48 eV (30%) under one laboratory's measurement."], "members": [{"member": "at a depth of 2.5 Å (Ga6, which was bonded to four O)", "note": "At mid-gap HSE06 has the charge +3 when bare, and +2 with the passivant. Bare: In HSE06 these atoms have left their sites in the clean stack, by up to 1.6 Å: in charge +3 and +2, O120. The energies and levels of such a charge include that rearrangement. Bare: In HSE06's charge +3 the stack has rebonded well beyond the defect, and an atom over 5 Å away has moved by over 1 Å. Its energy and levels include that rearrangement. With the passivant: In HSE06 these atoms have left their sites in the clean stack, by up to 2.2 Å: in charge +2 and +1, O120. The energies and levels of such a charge include that rearrangement."}, {"member": "at a depth of 4.0 Å (Ga19, which was bonded to four O)", "note": "At mid-gap HSE06 has the charge +3 when bare, and +2 with the passivant. Bare: In HSE06's charge +3 the stack has rebonded well beyond the defect, and an atom over 5 Å away has moved by over 1 Å. Its energy and levels include that rearrangement. Bare: In HSE06 the far atoms' potential fits the model of charge +3 poorly, so its correction is less sure. With the passivant: In HSE06 these atoms have left their sites in the clean stack, by up to 1.9 Å: in charge +2, O78 and O224. The energies and levels of such a charge include that rearrangement. With the passivant: In HSE06 the far atoms' potential fits the model of charge +2 poorly, so its correction is less sure.", "HSE06": -2.53, "HISS": -2.8, "r²SCAN": -3.21}, {"member": "at a depth of 6.8 Å (Ga1, which was bonded to four O)", "note": "At mid-gap HSE06 has the charge +3 when bare, and +2 with the passivant. Bare: In HSE06 these atoms have left their sites in the clean stack, by up to 1.9 Å: in charge +3, O73 and O84. The energies and levels of such a charge include that rearrangement. With the passivant: In HSE06 these atoms have left their sites in the clean stack, by up to 2.4 Å: in charge +2 and +1, O88. The energies and levels of such a charge include that rearrangement."}]}, {"quantity": "the level +2/+1 with the passivant, in eV over the valence edge of amorphous InGaZnO₄", "methods_and_checks": ["Plane-wave PAW DFT, with waves that fade out about a cutoff of 510 eV and end at 561, the one k-point (¼, ¼, ¼) and 0.01 eV of Gaussian smearing. The meta-GGA r²SCAN and the screened hybrid HSE06 each relaxed all the atoms, at a fixed lattice. The learned potential PET-MAD proposed the forms. Each defect is in its lowest held charge, and a group such as OH is whole unless a note says otherwise. A layer's band edges are calculated apart, in the same functional on a k-mesh, and lined up by the potential at its inner atoms. They are the bulk material's, and lack a thin layer's confinement, though a monolayer's are those of the lone sheet. A crystal's have r²SCAN's shift from spin–orbit coupling, which nothing else has, and a glass's lie in the tails of its bands. Against 10 measured activation energies of H₂'s reaction with dangling bonds and of the H's loss, with zero-point terms, HSE06 was 0.35 eV off on average (16% of their size). That missed our marks, but beat predicting no change between like cases. The others' mean misses were: HISS 0.36 eV (17%), r²SCAN 0.39 eV (18%). At the Si and Ge of a channel, its barriers counted from H₂ in the gas were on average 0.33 eV too low (21%), and its energies to free an H atom 0.48 eV too high (18%). Some of the measured barriers count from H₂ dissolved in the oxide, which could move that first error by 0.1 eV (6%) either way. Those are all in Si, SiGe, SiC or SiO₂, and no other material's, passivant's or step's energy was checked. r²SCAN's anharmonic X–H stretches were on average 2.6% from 12 measured ones, some of them on free surfaces. That failed our check, as it did no better between like cases than predicting no change. Against 10 measured levels of dangling bonds at Si and SiC under SiO₂, HSE06 was 0.58 eV off on average (28% of the gap). That failed our check, as it did no better between like cases than predicting no change. On Si its +1/0 levels were on average 0.31 eV too low (28%), and its 0/−1 levels 0.13 eV too high (12%). On SiC those of a C adatom over a second-layer C, which may not be the measured centre, were 2.01 eV too high (62%). Against 46 measured levels of main-group defects in bulk crystals, placed in the middle of such stacks' channels, HSE06 gave a value for 43, and was 0.13 eV off on average (7% of the gap). That missed our marks, but beat predicting no change between like cases. Against 24 measured levels of transition metals placed likewise, HSE06 was 0.18 eV off on average (13% of the gap). That passed our check. Against 9 measured levels in insulators, which are less surely assigned, HSE06 gave a value for 7, and was 0.54 eV off on average (8% of the insulator's calculated gap), mostly too low. That missed our marks, but beat predicting no change between like cases. Against 36 measured valence offsets at insulators, HSE06 was 0.73 eV off on average (36% of their size), mostly too low. That missed our marks, but beat predicting no change between like cases. HSE06's isotropic hyperfine couplings were a median of 22% from 9 measured ones. That missed our marks, but beat predicting no change between like cases. For amorphous SiO₂ on amorphous InGaZnO₄ (model 2), the HSE06 barrier for holes from amorphous InGaZnO₄ into amorphous SiO₂, as a mean over its interfaces, is 0.48 eV (30%) under one laboratory's measurement."], "members": [{"member": "at a depth of 2.5 Å (Ga6, which was bonded to four O)", "note": "Bare: In HSE06 these atoms have left their sites in the clean stack, by up to 1.6 Å: in charge +3 and +2, O120. The energies and levels of such a charge include that rearrangement. Bare: In HSE06's charge +3 the stack has rebonded well beyond the defect, and an atom over 5 Å away has moved by over 1 Å. Its energy and levels include that rearrangement. With the passivant: In HSE06 these atoms have left their sites in the clean stack, by up to 2.2 Å: in charge +2 and +1, O120. The energies and levels of such a charge include that rearrangement.", "HSE06": 2.51, "HISS": 2.81, "TASK": 1.9, "r²SCAN": 1.76}, {"member": "at a depth of 6.8 Å (Ga1, which was bonded to four O)", "note": "Bare: In HSE06 these atoms have left their sites in the clean stack, by up to 1.9 Å: in charge +3, O73 and O84. The energies and levels of such a charge include that rearrangement. With the passivant: In HSE06 these atoms have left their sites in the clean stack, by up to 2.4 Å: in charge +2 and +1, O88. The energies and levels of such a charge include that rearrangement.", "HSE06": 2.95, "HISS": 3.29, "TASK": 2.35}], "agreement": {"margin": 0.05, "HISS against HSE06": {"on_each_member's_sign": {"agree": 2, "disagree": 0}, "on_each_pair's_order": {"agree": 1, "disagree": 0}, "mean_difference": 0.32, "mean_absolute_difference_as_percent_of_the_mean_size": 11.7, "mean_absolute_difference_in_changes_between_members_as_percent_of_their_mean_size": 9.1}, "TASK against HSE06": {"on_each_member's_sign": {"agree": 2, "disagree": 0}, "on_each_pair's_order": {"agree": 1, "disagree": 0}, "mean_difference": -0.605, "mean_absolute_difference_as_percent_of_the_mean_size": 22.2, "mean_absolute_difference_in_changes_between_members_as_percent_of_their_mean_size": 2.3}}}]}